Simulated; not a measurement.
{"fragment": "CHCHCHC", "formula": "C4H3", "covered_by": "Si*, 14 in the cell, or 14.4 a nm²", "face": "CsCl-type RuSi(110)", "about": "Part of a network of reactions for the thermal atomic layer deposition of RuSi on itself. The slab was cut from the crystal at rev-vdW-DF2's lattice (a = 2.931 Å), and is 6.3 Å thick, with its lowest 50% of atoms held and Ru and Si outermost. In rev-vdW-DF2 it had the lowest surface energy of 8 endings of 5 low-index faces that aren't polar, each in its smallest cell, at chemical potentials midway between those of the film's equilibria with its two neighbouring solids. In rev-vdW-DF2's tests of this slab with Cl, CO and an adatom, a finer k-mesh than the energies' moved an energy of adsorption by up to 0.03 eV (1.5%), a wider cell (where the site was the same) by 0.02 eV (1.1%), and more held layers by 0.04 eV (2.2%), where the percentages are of those energies' mean size. The film is taken to be this form of the crystal, though it may grow in another, or be amorphous.", "method": "Plane-wave PAW DFT in our DFT code. rev-vdW-DF2 made the structures and vibrations, from starts that learned potentials proposed, and r²SCAN+rVV10, optB88-vdW and RPBE are single points on those structures. optB88-vdW is close kin to rev-vdW-DF2, so their agreement shows little. RPBE has no dispersion, so it binds large fragments too weakly, to the slab and to each other. A star marks what is adsorbed. Energies are electronic, with no zero-point energy unless they say so. PET-MAD ran with D3 dispersion. The slab is Ru32Si32, with its lowest 32 atoms held, in a cell of 0.97 nm² by 27.5 Å, with a dipole correction. Its k-mesh is 2×2 shifted for structures and 3×3 for energies, which are extrapolated from a Gaussian smearing of 0.2 eV. Each energy had a search for lower electronic states. rev-vdW-DF2's also tested for a magnet, and the other methods have spin only where it found one. In a bond or a structure the slab's atoms are marked (s) and the layer's (l), and z is from the slab's highest atom under the layer alone. Atoms count as bonded within 1.22 times the sum of their covalent radii plus 0.1 Å, and hollows of different stacking aren't told apart. Wavenumbers are with the slab held still, so by the reduced mass the stretch of a bond to one of its atoms is too low, by up to about half where that atom is much the lighter. The layer is held still too, so the stretch of a heavy atom's bond to one of its light atoms can be several times too low. The layer serves as the surface. Its atoms stay near their places in the lowest arrangement found in which all touch the slab, and none of the slab's moves by over about 1.8 Å. Each energy is taken against that layer alone. Whatever the equation names is added to the whole layer. Whether such a layer would form, or last at a process's temperature, isn't tested here.", "the_layer_alone_in_rev-vdW-DF2": {"copies_by_their_bonds": {"Si to 1 Ru and 1 Si": 10, "Si to 2 Ru and 1 Si": 4}, "contacts_of_bonding_length_between_copies": {"Si–Si": 22}}, "known_errors": ["Against 9 binding energies of H, O and small molecules on Ru, Rh and Ir, derived from measurements, the mean absolute error was 0.33 eV (29% of the mean size) in rev-vdW-DF2, 0.49 (43%) in r²SCAN+rVV10, 0.33 (29%) in optB88-vdW and 0.29 (25%) in RPBE. In rev-vdW-DF2, all of them were too strong. RPBE's error is mostly that of NH₃ and two alkanes, which it binds too weakly or not at all. In rev-vdW-DF2, 7 differences between them of over 0.2 eV (0.61 on average) were 25% off, and 100% had the right sign. So rev-vdW-DF2 missed our pass mark (0.2 eV and 25%, with differences under 50% off and 85% right in sign). Trends between faces are barely tested. No measured case had a halogen, a precursor or a large ligand, or was on Mo or a compound.", "That check is of clean faces. Among spectators only two values were checked, water's binding among O on Ru and CO's barrier to burning among O on Rh (with 0.44 of a layer, against the measured 0.5), and the mean absolute error was 0.18 eV (20% of the mean size) in rev-vdW-DF2, 0.33 (37%) in r²SCAN+rVV10, 0.18 (21%) in optB88-vdW and 0.27 (30%) in RPBE. These are too few for a pass.", "A lower arrangement may exist. A fragment that is no step's reactant has seldom had such a start.", "Of 161 random states and tops on covered faces, a search twice as long from another seed found one lower by over 0.1 eV for 29 (18%), by 1.12 eV at most, and only a higher one for 25. It found one for 1 of the 2 that had none.", "In 14 random cases with no spin in the narrower cells, VASP's r²SCAN+rVV10 gave the saddles' heights over their two ends within 0.008 eV of this program's on average (1.0% of their mean size), and 0.04 eV at worst."], "search": "The learned potential PET-MAD relaxed 112 starts, and then 64 changes to the lowest. Another learned potential relaxed the lowest again, with more starts. DFT relaxed 4 of the proposed structures.", "reaction": "4 CH4(g) → CHCHCHC* + 6.5 H2(g)", "its_energy_eV": {"covered": {"rev-vdW-DF2": 4.72, "r²SCAN+rVV10": 5.26, "optB88-vdW": 4.43, "RPBE": 5.67, "range": "1.24 eV, 25% of their mean size (0.83 eV without RPBE)", "signs": "agree"}, "clean": {"rev-vdW-DF2": 5.06, "r²SCAN+rVV10": 5.59, "optB88-vdW": 5.11, "RPBE": 6.62}}, "rise_from_the_clean_face_eV": {"rev-vdW-DF2": -0.33, "r²SCAN+rVV10": -0.33, "optB88-vdW": -0.68, "RPBE": -0.95, "range": "0.62 eV, 108% of their mean size (0.35 eV without RPBE)", "signs": "agree"}, "in_rev-vdW-DF2": {"bonded": "C to 2 Si; C to 1 Si", "bonded_on_the_clean_face": "C to 2 Ru and 1 Si; C to 1 Ru (×2); C to 1 Ru and 1 Si", "bonds_to_the_slab_Å": {"C1–Si(l)": [1.85, 1.89], "C6–Si(l)": [1.87]}, "own_bonds_Å": {"C1–C2": 1.37, "C2–H3": 1.1, "C2–C4": 1.47, "C4–H5": 1.09, "C4–C6": 1.36, "C6–H7": 1.09}, "bader_charge_e": -2.11, "bader_charges_e": {"C1": -1.4, "C2": -0.03, "H3": 0.02, "C4": -0.03, "H5": 0.03, "C6": -0.73, "H7": 0.04}, "work_function_eV": {"the_layer_alone": 4.31, "with_it": 4.1}, "structure_Å": "C1 0.00 0.00 3.62; C2 -0.16 -0.03 4.97; H3 -1.13 -0.17 5.46; C4 1.03 0.15 5.81; H5 0.94 0.12 6.90; C6 2.21 0.37 5.17; H7 3.16 0.51 5.69; Si(l) 1.85 0.29 3.34; Si(l) -1.28 -0.09 2.28"}, "notes_on_the_results": {"doubts": ["CHCHCHC* moves an atom of the slab or the layer by 1.42 Å, so it doesn't simply lie on the face as that was cut."]}, "run_times": ["a search for a fragment's layers with the learned potential PET-MAD (84 atoms): 1,604 s on 16 vCPUs (AMD EPYC).", "anneals by molecular dynamics, and relaxations with a learned potential, and not DFT (78 atoms): 102 s on one shared H100.", "relaxations with a learned potential, and not DFT, 2 runs (78 to 85 atoms): 2 to 27 s each on one shared H100.", "rev-vdW-DF2 relaxation of a slab in our DFT code, 9 runs (78 to 85 atoms): 53 to 234 s each on 16 vCPUs (AMD EPYC, Intel Xeon).", "rev-vdW-DF2 single point on a slab in our DFT code, with a search for lower electronic states, 4 runs (78 to 85 atoms): 35 to 385 s each on 16 vCPUs (AMD EPYC, Intel Xeon).", "a search for a fragment's poses with the learned potential PET-MAD (85 atoms): 765 s on 16 vCPUs (AMD EPYC).", "r²SCAN+rVV10 single point on a slab in our DFT code, with a search for lower electronic states, 2 runs (78 to 85 atoms): 108 to 134 s each on 16 vCPUs (AMD EPYC, Intel Xeon).", "optB88-vdW single point on a slab in our DFT code, with a search for lower electronic states, 2 runs (78 to 85 atoms): 30 to 32 s each on 16 vCPUs (AMD EPYC).", "RPBE single point on a slab in our DFT code, with a search for lower electronic states, 2 runs (78 to 85 atoms): 29 to 43 s each on 16 vCPUs (AMD EPYC).", "rev-vdW-DF2 force constants of an adsorbate by finite differences in our DFT code, 2 runs (85 atoms): 331 to 334 s each on 16 vCPUs (AMD EPYC, Intel Xeon)."]}